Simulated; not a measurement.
{"formula": "Ca2Co5Ge4", "space_group": "Fmmm", "property": "magnetic ground state among collinear orders", "method": {"name": "r²SCAN", "program": "dft", "known_error": "On metals of V to Ni other than oxides and halides in our tests, it told rightly whether a magnet has a net moment or is an antiferromagnet in 82 of 96, made strong magnets' net moments 14% too large on average, and gave moments to 13 of 22 that have no magnetic order. Its competing phases and elements may have used any of our builds. Put on one zero, their energies agreed within 0.13 meV per atom in nine of ten, but about one magnetic run in fifty ended in another state."}, "notes": ["The moments are spins alone, and a site's is that within a sphere whose radius is about 0.4 of its atom's shortest bond.", "A label such as Co2 counts that element's sites, in the structure's order.", "r²SCAN puts the magnetic metals Cr, Fe and Co too low in energy beside many of their compounds, so one that has been made can seem unstable, most of all where that element is among its competing phases.", "Plain r²SCAN's moments in the antiferromagnetic metals that we tested were about right where the measured ones are large, but 1 to 2 μB too high where those are about 2 μB or less. Plain r²SCAN also gives moments, small or large, to many metals that have no magnetic order."], "caution": "Some of these results are doubtful; see the notes after them.", "values": {"magnetic_order": "antiferromagnetic", "kind_of_order_is_decided_in_this_method": true, "net_moment_μB_per_formula_unit": 0.0, "site_moments_μB": {"Co2": [1.17, -1.17], "Co3": [0.95, -0.95]}, "list_of_orders": [{"order": "parallel spins (1.2 to 1.6 μB on Co)", "energy_meV_per_magnetic_atom": 0}, {"order": "spins opposed in none of the Co2–Co2 pairs at 2.72 Å, none of the Co3–Co3 pairs at 2.72 Å, all of the Co1–Co2 pairs at 2.77 Å, half of the Co2–Co3 pairs at 3.41 Å and none of the Co2–Co2 pairs at 4.81 Å (1.0 to 1.4 μB on Co)", "energy_meV_per_magnetic_atom": 15.2}, {"order": "spins opposed in none of the Co2–Co2 pairs at 2.72 Å, none of the Co3–Co3 pairs at 2.72 Å, none of the Co1–Co2 pairs at 2.77 Å, half of the Co2–Co3 pairs at 3.41 Å and none of the Co2–Co2 pairs at 4.81 Å (0.9 to 1.5 μB on Co)", "energy_meV_per_magnetic_atom": 19.0}, {"order": "spins opposed in all of the Co2–Co2 pairs at 2.72 Å, none of the Co3–Co3 pairs at 2.72 Å, half of the Co1–Co2 pairs at 2.77 Å, half of the Co2–Co3 pairs at 3.41 Å and all of the Co2–Co2 pairs at 4.81 Å (0.9 to 1.5 μB on Co)", "energy_meV_per_magnetic_atom": 23}, {"order": "the ground state's order (spins opposed in all of the Co2–Co2 pairs at 2.72 Å, all of the Co3–Co3 pairs at 2.72 Å, none of the Co2–Co3 pairs at 3.41 Å and none of the Co2–Co2 pairs at 4.81 Å)", "energy_meV_per_magnetic_atom": 23}]}, "structure": {"cell": {"a": 5.508, "b": 9.701, "c": 13.181}, "sites": [["Ca", "8i", 0, 0, 0.3679], ["Co", "4a", 0, 0, 0], ["Co", "8e", 0.25, 0.25, 0], ["Co", "8f", 0.25, 0.25, 0.25], ["Ge", "16m", 0, 0.1521, 0.1313]], "relaxed_in": "r²SCAN", "starting_structure": "a calculated one from the Alexandria database"}, "ground_state": {"method": "r²SCAN", "program": "dft", "energy_above_hull_meV_per_atom": 125}, "notes_on_the_results": {"notes": ["By their coarse meshes of k-points, the list's energies can be several meV off.", "Spins are opposed in all of the Co2–Co2 pairs at 2.75 Å and in all of the Co3–Co3 pairs at 2.75 Å. The spins form alternating (100) layers, 2.8 Å apart.", "This is the lowest state found from 16 collinear starts. The list's distances and energies, per magnetic atom, are from rougher runs with fewer k-points, on the structure relaxed from parallel spins. With the two compared states relaxed and with the full k-points, this state lies 6.8 meV per magnetic atom below parallel spins. The list leaves out further states, from +22 up. The atoms that count as magnetic here are 4/5 of the Co.", "This order ends lower than in the list, after a relaxation that strains the crystal by up to 3.5%."]}}